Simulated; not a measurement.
{"formula": "La2PtCu3", "space_group": "Pmm2", "property": "orbital make-up of the electronic states", "method": {"name": "r²SCAN, with Löwdin's projections of the states", "program": "our DFT code", "known_error": "In our tests on 61 crystals, our DFT code and VASP agreed within 0.05 eV on a centre and 1 point on a share nine times in ten, but another choice of orbitals often changes a share by 10 to 60% of itself, and typically moves a centre by 0.1 eV, or by 0.3 for an early metal's d and 0.7 for a metal's p."}, "notes": ["Our DFT code projects the states on free atoms' orbitals, made orthogonal by Löwdin's method, and our own script averages over energy, so counts and shares are approximate.", "A shell's centre is the mean energy of the middle 80% of its filled states, over all its element's atoms, and its marks are the means around their 10% and 90% points. Its count includes its share of the bonds, so a formally empty shell has one too.", "Energies are from the Fermi level, and states are counted down to −12 eV, or −17 for La 5d. A shell may have gaps between its marks, so its centre is a mean and needn't be a level. Weight in a distant band can pull a mark far out, and the centre too.", "Densities of states are of both spins, and are converged to about 5%, except beside narrow peaks and in dips. Those at the Fermi level are averaged over about 0.1 eV, so beside a steep edge they take in its tail.", "The rest of the states lies in shells that aren't named, such as most elements' outer s, or in no orbital, as between the atoms. Most metals' empty p shells aren't projected on, so their neighbours' counts and shares take in part of that weight.", "The d shell of La is wide enough to take in part of the neighbours' states, so its weight in the filled states and at the Fermi level can be too high.", "The f shell of La is empty in the free atom, so its count is mixed in from other states, and its weight in the filled states and at the Fermi level depends much on the projection.", "These states are calculated without spin–orbit coupling, which would split Pt 5d."], "values": {"filled_shells": {"La 5d": {"electrons_per_atom": 2.2, "centre_eV": -2.56, "lower_mark_eV": -4.9, "upper_mark_eV": -0.2}, "La 4f": {"electrons_per_atom": 0.2, "centre_eV": -2.25, "lower_mark_eV": -4.2, "upper_mark_eV": -0.2}, "Pt 5d": {"electrons_per_atom": 9.0, "centre_eV": -3.4, "lower_mark_eV": -4.5, "upper_mark_eV": -2.0}, "Cu 3d": {"electrons_per_atom": 9.7, "centre_eV": -3.09, "lower_mark_eV": -4.0, "upper_mark_eV": -2.2}}, "states_at_the_fermi_level_per_eV_per_atom": 0.72, "mean_states_per_eV_per_atom_in_ranges_from_the_fermi_level": {"−1.5 to 0 eV": 0.46, "−0.3 to 0 eV": 0.66, "0 to 0.3 eV": 0.64, "0 to 1.5 eV": 0.89}, "shares_at_the_fermi_level_percent": {"La 5d": 54, "Cu 3d": 6, "La 4f": 5, "Pt 5d": 4, "the rest": 31}, "states_at_the_fermi_level_per_eV_per_atom_of_its_element": {"La 5d": 1.16, "La 4f": 0.11, "Pt 5d": 0.18, "Cu 3d": 0.087}}, "structure": {"cell": {"a": 3.913, "b": 4.287, "c": 7.569}, "sites": [["La", "1a", 0, 0, 0], ["La", "1b", 0, 0.5, 0.4867], ["Pt", "1c", 0.5, 0, 0.3323], ["Cu", "1c", 0.5, 0, 0.6712], ["Cu", "1d", 0.5, 0.5, 0.1469], ["Cu", "1d", 0.5, 0.5, 0.8259]], "relaxed_in": "r²SCAN", "starting_structure": "a calculated one from the Alexandria database"}, "ground_state": {"method": "r²SCAN", "program": "our DFT code", "energy_above_hull_meV_per_atom": 29, "magnetic_order": "none"}, "notes_on_the_results": {"notes": ["Within 1.5 eV of the Fermi level the density of states, per eV and atom and averaged over about 0.1 eV, is highest (1.26) at +1.15 eV. Within 1.5 eV of the Fermi level it is lowest (0.25) at −0.50 eV."]}, "run_times": {"this_property": ["Our DFT code, r²SCAN single point with density of states (6 atoms, 360 k-points, 2,295-point k-mesh for the density of states): 30 s on 16 vCPUs (AMD EPYC)."]}}